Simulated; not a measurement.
{"formula": "Mg3Sb2", "space_group": "P-3m1", "property": "a U for most anions' p and metals' d shells, and the gap", "method": {"name": "ACBN0, starting from the crystal as relaxed in r²SCAN+rVV10", "program": "Octopus 16.4; Quantum ESPRESSO 7.5", "run_in": "PBEsol+U by ACBN0", "as_run": ["Octopus calculated a U, less its J, for each shell below, from its own orbitals and occupations by ACBN0, self-consistently in PBEsol, without spin or spin–orbit coupling and with no atom moved."], "by_quantity": ["band gap: PBEsol with ACBN0's U's; with no U on a p shell"], "in_general": "ACBN0 gives most anions' p shells and most metals' filled or filling d shells a U, from their Hartree–Fock energy, self-consistently in PBEsol without spin–orbit coupling. Its orbitals aren't orthogonalised, which can change gaps by 1 eV. A magnet starts from its ground state's order, and its orbitals' states aren't searched. On 67 crystals, four magnetic, our tests missed measured gaps by 0.5 eV on average, and by up to 2.4. Octopus calculates the U's and the bands, and Quantum ESPRESSO checks the gap with the same U's. Our own scripts read the gaps from them."}, "notes": ["Octopus calculated a U, less its J, for each shell below, from its own orbitals and occupations by ACBN0, self-consistently in PBEsol, without spin or spin–orbit coupling and with no atom moved.", "The band edges were sought on the k-mesh, and at the ground state's own edges and nearest valleys.", "No p shell gets a U in this crystal, so a gap between s and p bands stays about as narrow as in plain PBEsol."], "values": {"band_gap_by_ACBN0_in_eV": "0.13 (with no U on a p shell)", "mean_U_of_the_most_electronegative_anion's_p_shell_by_ACBN0_in_eV": null}, "structure": {"cell": {"a": 4.554, "c": 7.216}, "sites": [["Mg", "1a", 0, 0, 0], ["Mg", "2d", "1/3", "2/3", 0.3666], ["Sb", "2d", "1/3", "2/3", 0.7721]], "relaxed_in": "r²SCAN+rVV10", "starting_structure": "a measured one from the Crystallography Open Database"}, "notes_on_the_results": {"notes": ["Hubbard U: Sb 4d 18.27 eV. No other shell gets one. A state counts towards a U by its share on that shell, so the U is smaller, often by half, where the shell's band mixes with another.", "Band gap: those U's give 0.13 eV (Quantum ESPRESSO, which checks it, gives 0.13 eV). It is indirect, and the least direct one is 1.08 eV. In plain PBEsol, on the same structure, the gap is 0.13 eV."]}, "run_times": {"this_calculation": ["Octopus, PBEsol ACBN0 self-consistent DFT+U ground state with a second run without U (5 atoms, 32 k-points, 28×28×44 real-space grid): 2.2 min on 16 vCPUs (AMD EPYC)."]}}